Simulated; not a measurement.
{"material": "amorphous Al₀.₈Ta₀.₂O₁.₇ on monolayer WS₂", "family": "amorphous insulators on monolayer channels", "design": {"channel": "WS2", "host": "Al", "guest": "Ta", "share": 0.2, "nitrogen": 0}, "what": "one periodic stack of amorphous Al₀.₈Ta₀.₂O₁.₇ and monolayer WS₂, with two interfaces", "formula": "Al37Ta9W12H8O82S24", "method": "A stack is periodic, with one perfect trigonal prismatic sheet of 12 formula units between the two faces of a film of the insulator. The film was melted and quenched alone by the learned potential PET-MAD, with every mass set to 25 u, and four hydrogens on each face, which extra anions balance (two H₂O in an oxide). Restraints kept it within 21 Å, the anions apart, and each hydrogen on an anion near its face. That potential, with D3's dispersion, laid the sheet on the film and set the stack's height. Then r²SCAN+rVV10 relaxed its atoms for up to about eight steps at Γ, and r²SCAN at one other k-point lined up the sheet and the film's middle by the potentials at their atoms. The insulator's edges are medians over 6 cells of the glass alone, which PET-MAD quenched and r²SCAN relaxed. They are from PBE0 with 1/ε∞ of exact exchange, in one snapshot of PET-MAD's zero-point and 300 K vibrations. The sheet is cut from the 2H crystal, as r²SCAN+rVV10 relaxes that. Its edges are the free sheet's in HSE06, each moved as spin–orbit coupling moves r²SCAN's. The code is our DFT code, but for the crystal, the spin–orbit shifts and the glass's ε∞, which are VASP's.", "check_against_measurements": {"summary": "This method failed its check, against 20 barriers for holes by photoemission on MoS₂ and WS₂ of one or more layers. A change of insulator was 1.31 eV off (root mean square), where 0.5 was allowed and predicting no change gives 1.28. The values were 1.0 eV off, and the worst, one each of TiO₂ and ZnO, 2.5 eV. Three changes of channel on silica were 0.95 eV off, against 0.57. Six conduction edges by internal photoemission were from 0.4 eV too low to 1.4 eV too high. These figures are from before hydrogen was tethered to the anions in the melt. The channel's gap, which the barrier for electrons subtracts, is unchecked, as are the density, the permittivity and the bonds.", "properties": {}}, "caveats": ["The barriers rest on the dipoles of the film's faces, which the potential and the assumed amount of hydrogen set, and the standard errors leave that out. The potential feels no long-range field, and nothing keeps a film unpolarised. So a stack's barriers are for the film's middle, between faces whose own can differ by 2 eV. An insulator that is grown on a sheet may meet it quite differently, and its screening of the sheet's gap isn't included.", "A stack has a gap if r²SCAN gives it over 0.3 eV at its one k-point. The others are averaged in, and the mean is unsound if they are the majority.", "By our own rule, a cell is partly crystallised if its cations' strongest Bragg peak is over half a perfect crystal's. Glassy ones have 0.15 to 0.4 of it, and some lie between.", "The hybrid's gaps of these glasses can miss those of real films by about 2 eV either way. Silica's is 9.9 eV against a measured 8.9 (Afanas'ev and Stesmans, 2000).", "The quick quench leaves defects in some films, such as molecules of water, or silicon with under four anions."], "against_photoemission": "This very pair wasn't compared. In the check's Al₂O₃ on monolayer WS₂, the barrier for holes is 0.32 eV above one group's measured value. This design may miss by another amount.", "this_stack": {"electron_barrier_ev": 2.332, "hole_barrier_ev": 2.676, "r2scan_gap_at_one_k_point_ev": 2.498}, "mean_of_all_stacks": {"electron_barrier_ev": 1.822, "hole_barrier_ev": 3.184, "percent_with_a_gap": 100.0}, "partly_crystallised": false, "strongest_bragg_peak_of_the_cations": 0.318, "closest_pair_across_without_hydrogen": {"atoms": "S–O", "angstrom": 3.08}, "hydrogens_on_no_anion": 0, "oxygens_with_two_or_more_hydrogens": 1, "quench_ps": 14.7, "structure_from_learned_potential": {"lattice_angstrom": [[10.97, 0.0, 0.0], [-5.485, 9.5, 0.0], [0.0, 0.0, 26.885]], "sites_fractional": [["W", 0.1914, 0.6857, 0.0551], ["S", 0.8575, 0.3529, 0.9974], ["S", 0.8584, 0.353, 0.1134], ["W", 0.3575, 0.0186, 0.0554], ["S", 0.0243, 0.6856, 0.9973], ["S", 0.0255, 0.6861, 0.1135], ["W", 0.1916, 0.1859, 0.0552], ["S", 0.8592, 0.8533, 0.9968], ["S", 0.8581, 0.8528, 0.1132], ["W", 0.3574, 0.5183, 0.0546], ["S", 0.0254, 0.1865, 0.997], ["S", 0.025, 0.1864, 0.1133], ["W", 0.5253, 0.8533, 0.0543], ["S", 0.191, 0.5192, 0.9968], ["S", 0.1924, 0.5199, 0.113], ["W", 0.5248, 0.3528, 0.0555], ["S", 0.1918, 0.0194, 0.9971], ["S", 0.1916, 0.0194, 0.1136], ["W", 0.6932, 0.6864, 0.0547], ["S", 0.3588, 0.3521, 0.997], ["S", 0.3583, 0.3538, 0.1132], ["W", 0.8587, 0.0195, 0.055], ["S", 0.5249, 0.6853, 0.9965], ["S", 0.5261, 0.6866, 0.1109], ["W", 0.692, 0.1859, 0.0554], ["S", 0.3575, 0.8523, 0.9969], ["S", 0.3593, 0.8519, 0.1127], ["W", 0.8582, 0.5195, 0.0555], ["S", 0.5248, 0.185, 0.9979], ["S", 0.525, 0.186, 0.1134], ["W", 0.025, 0.8529, 0.0553], ["S", 0.6922, 0.5191, 0.9976], ["S", 0.6914, 0.5198, 0.1134], ["W", 0.0248, 0.3526, 0.0552], ["S", 0.6924, 0.0203, 0.9969], ["S", 0.6908, 0.0184, 0.1129], ["O", 0.0141, 0.7919, 0.4115], ["O", 0.9665, 0.6591, 0.7604], ["Al", 0.9062, 0.1173, 0.3878], ["Al", 0.7082, 0.9944, 0.62], ["Al", 0.3593, 0.1904, 0.5994], ["Al", 0.1414, 0.8328, 0.7558], ["O", 0.4177, 0.9313, 0.5165], ["O", 0.113, 0.8465, 0.6868], ["O", 0.2241, 0.7273, 0.7557], ["Al", 0.6569, 0.0157, 0.3124], ["Al", 0.4557, 0.952, 0.6242], ["Al", 0.451, 0.6697, 0.2751], ["Ta", 0.6182, 0.1491, 0.7543], ["Al", 0.5172, 0.3794, 0.735], ["O", 0.9907, 0.4199, 0.5647], ["O", 0.7897, 0.3391, 0.4836], ["Ta", 0.505, 0.5187, 0.5746], ["O", 0.7137, 0.5032, 0.8233], ["Ta", 0.3116, 0.5451, 0.4672], ["Al", 0.5425, 0.3264, 0.413], ["O", 0.3905, 0.1327, 0.8583], ["O", 0.8464, 0.0063, 0.4401], ["O", 0.2123, 0.1206, 0.4393], ["Al", 0.9724, 0.9834, 0.7909], ["O", 0.595, 0.377, 0.902], ["O", 0.8333, 0.0198, 0.5767], ["O", 0.1755, 0.7757, 0.3311], ["O", 0.1333, 0.1373, 0.8137], ["O", 0.8849, 0.5133, 0.3686], ["O", 0.6413, 0.5077, 0.5381], ["O", 0.4936, 0.0239, 0.3205], ["O", 0.4299, 0.7434, 0.4626], ["O", 0.6538, 0.4842, 0.4383], ["O", 0.2634, 0.033, 0.7467], ["O", 0.7522, 0.9465, 0.6772], ["O", 0.7934, 0.0028, 0.3419], ["Al", 0.4937, 0.8145, 0.5287], ["O", 0.1885, 0.4384, 0.6424], ["Al", 0.9922, 0.764, 0.479], ["O", 0.4106, 0.6371, 0.2132], ["O", 0.3618, 0.0277, 0.6042], ["Ta", 0.0037, 0.4064, 0.6318], ["O", 0.5795, 0.2668, 0.7099], ["O", 0.5839, 0.6236, 0.6308], ["O", 0.8538, 0.81, 0.8021], ["Al", 0.9668, 0.4595, 0.5048], ["O", 0.2732, 0.603, 0.2988], ["O", 0.2934, 0.9921, 0.2636], ["O", 0.525, 0.3101, 0.2846], ["O", 0.0155, 0.3945, 0.3187], ["Al", 0.5633, 0.3118, 0.842], ["O", 0.0489, 0.1573, 0.5093], ["Ta", 0.9001, 0.1, 0.7077], ["Al", 0.5427, 0.6073, 0.6955], ["O", 0.0725, 0.5839, 0.6728], ["O", 0.1331, 0.5108, 0.4794], ["O", 0.279, 0.3511, 0.2988], ["Ta", 0.9581, 0.6897, 0.3421], ["O", 0.3335, 0.9411, 0.4049], ["Al", 0.6448, 0.8796, 0.4379], ["O", 0.2327, 0.1556, 0.6507], ["O", 0.539, 0.3091, 0.6113], ["O", 0.9107, 0.106, 0.7819], ["O", 0.4948, 0.9598, 0.7549], ["O", 0.3464, 0.8252, 0.6669], ["O", 0.6653, 0.8784, 0.5036], ["O", 0.5362, 0.5907, 0.3074], ["Al", 0.6823, 0.7731, 0.3356], ["Ta", 0.1187, 0.3107, 0.7839], ["Al", 0.6473, 0.2715, 0.6453], ["O", 0.6239, 0.0964, 0.6405], ["O", 0.6168, 0.7589, 0.3939], ["Ta", 0.8775, 0.9891, 0.513], ["O", 0.1702, 0.8852, 0.4865], ["Al", 0.1555, 0.6688, 0.2779], ["Al", 0.059, 0.5725, 0.7403], ["O", 0.6124, 0.0242, 0.4322], ["Al", 0.2549, 0.331, 0.6611], ["O", 0.4801, 0.7029, 0.722], ["O", 0.2057, 0.0294, 0.3533], ["O", 0.6504, 0.2242, 0.8166], ["O", 0.8582, 0.2474, 0.3988], ["Al", 0.2817, 0.115, 0.8061], ["O", 0.8283, 0.746, 0.3278], ["O", 0.3407, 0.3553, 0.5942], ["Al", 0.3106, 0.9524, 0.3366], ["O", 0.4109, 0.3229, 0.374], ["Al", 0.2223, 0.2013, 0.4976], ["O", 0.9991, 0.9909, 0.7222], ["Al", 0.1825, 0.949, 0.4222], ["O", 0.1401, 0.9048, 0.817], ["Al", 0.849, 0.3439, 0.3466], ["Al", 0.732, 0.4743, 0.4913], ["O", 0.5886, 0.8387, 0.2916], ["Al", 0.1597, 0.0229, 0.6943], ["O", 0.4454, 0.2887, 0.7905], ["Al", 0.2307, 0.186, 0.3782], ["Al", 0.1672, 0.7582, 0.6454], ["O", 0.1325, 0.2622, 0.7174], ["O", 0.0323, 0.4204, 0.7685], ["O", 0.522, 0.1892, 0.4542], ["Al", 0.4501, 0.0004, 0.455], ["O", 0.7405, 0.2069, 0.2997], ["O", 0.4309, 0.6214, 0.539], ["O", 0.5408, 0.8749, 0.5919], ["O", 0.6555, 0.5634, 0.7339], ["O", 0.9373, 0.211, 0.6493], ["O", 0.7831, 0.1822, 0.728], ["O", 0.1661, 0.7801, 0.5821], ["O", 0.9772, 0.6211, 0.2791], ["O", 0.2388, 0.7567, 0.2237], ["O", 0.2827, 0.434, 0.8068], ["O", 0.2805, 0.5061, 0.3973], ["O", 0.0913, 0.2238, 0.3718], ["O", 0.3262, 0.3854, 0.4856], ["Al", 0.702, 0.2143, 0.4336], ["O", 0.8242, 0.3824, 0.649], ["Al", 0.4601, 0.4063, 0.312], ["Al", 0.3922, 0.7911, 0.7269], ["O", 0.9186, 0.592, 0.4984], ["O", 0.4139, 0.4191, 0.6964], ["Al", 0.5839, 0.2111, 0.3123], ["Ta", 0.1881, 0.4228, 0.3372], ["O", 0.9089, 0.8401, 0.5111], ["O", 0.2797, 0.1194, 0.54], ["O", 0.6501, 0.2796, 0.3739], ["Al", 0.2644, 0.9362, 0.5456], ["Al", 0.8007, 0.6448, 0.778], ["H", 0.3005, 0.728, 0.208], ["H", 0.2607, 0.0523, 0.2508], ["H", 0.2802, 0.9177, 0.239], ["H", 0.4825, 0.6577, 0.1889], ["H", 0.0854, 0.8467, 0.8444], ["H", 0.533, 0.3182, 0.9276], ["H", 0.3751, 0.0649, 0.8835], ["H", 0.7398, 0.5374, 0.8571]]}, "structure_after_r2scan": {"lattice_angstrom": [[10.97, 0.0, 0.0], [-5.485, 9.5, 0.0], [0.0, 0.0, 26.885]], "sites_fractional": [["W", 0.2372, 0.6977, 0.0555], ["S", 0.9037, 0.3645, 0.9971], ["S", 0.9041, 0.3646, 0.1139], ["W", 0.4043, 0.0312, 0.0559], ["S", 0.0706, 0.6979, 0.9971], ["S", 0.0706, 0.6978, 0.1139], ["W", 0.237, 0.1976, 0.056], ["S", 0.9048, 0.8649, 0.9969], ["S", 0.9041, 0.8645, 0.1138], ["W", 0.4033, 0.5312, 0.0554], ["S", 0.071, 0.1978, 0.9972], ["S", 0.07, 0.1978, 0.114], ["W", 0.571, 0.8652, 0.055], ["S", 0.2369, 0.5312, 0.9969], ["S", 0.2364, 0.5307, 0.1138], ["W", 0.571, 0.3648, 0.0557], ["S", 0.2379, 0.0316, 0.9974], ["S", 0.2372, 0.0308, 0.1142], ["W", 0.7386, 0.6978, 0.0551], ["S", 0.4027, 0.3639, 0.9979], ["S", 0.404, 0.3652, 0.1142], ["W", 0.9039, 0.0311, 0.0554], ["S", 0.5708, 0.6976, 0.9969], ["S", 0.5725, 0.6986, 0.1125], ["W", 0.7373, 0.1978, 0.0556], ["S", 0.4037, 0.8649, 0.9971], ["S", 0.4046, 0.8642, 0.1138], ["W", 0.904, 0.5313, 0.0556], ["S", 0.5705, 0.1976, 0.9975], ["S", 0.571, 0.1982, 0.1142], ["W", 0.0709, 0.8645, 0.0556], ["S", 0.7378, 0.5309, 0.9971], ["S", 0.7377, 0.5316, 0.114], ["W", 0.0705, 0.3646, 0.0554], ["S", 0.7377, 0.0319, 0.9969], ["S", 0.7372, 0.0309, 0.1138], ["O", 0.004, 0.7876, 0.4114], ["O", 0.9519, 0.6544, 0.7605], ["Al", 0.8985, 0.1123, 0.3883], ["Al", 0.6958, 0.9978, 0.6183], ["Al", 0.3374, 0.1853, 0.5991], ["Al", 0.1256, 0.8287, 0.7561], ["O", 0.4057, 0.9247, 0.5178], ["O", 0.0941, 0.8418, 0.6866], ["O", 0.2104, 0.7248, 0.7544], ["Al", 0.6504, 0.0108, 0.313], ["Al", 0.4414, 0.9495, 0.6227], ["Al", 0.4459, 0.6667, 0.2745], ["Ta", 0.5979, 0.1515, 0.7544], ["Al", 0.4991, 0.376, 0.7343], ["O", 0.979, 0.4184, 0.5631], ["O", 0.7806, 0.3343, 0.4831], ["Ta", 0.4942, 0.5058, 0.5755], ["O", 0.6967, 0.5002, 0.8223], ["Ta", 0.3052, 0.5406, 0.4675], ["Al", 0.532, 0.3194, 0.4134], ["O", 0.3722, 0.1355, 0.8603], ["O", 0.836, 0.9994, 0.4401], ["O", 0.2004, 0.1146, 0.439], ["Al", 0.9491, 0.9814, 0.7888], ["O", 0.5774, 0.3816, 0.9009], ["O", 0.8228, 0.0218, 0.5761], ["O", 0.1693, 0.7681, 0.3333], ["O", 0.1131, 0.1279, 0.8126], ["O", 0.8736, 0.5079, 0.3674], ["O", 0.6356, 0.5068, 0.5378], ["O", 0.4869, 0.0181, 0.3216], ["O", 0.4229, 0.7395, 0.4626], ["O", 0.6426, 0.4781, 0.4381], ["O", 0.2396, 0.0271, 0.7463], ["O", 0.7337, 0.9474, 0.6762], ["O", 0.7875, 0.9993, 0.342], ["Al", 0.4834, 0.8065, 0.5294], ["O", 0.1689, 0.4343, 0.6423], ["Al", 0.9823, 0.761, 0.479], ["O", 0.4142, 0.6489, 0.2116], ["O", 0.3468, 0.0264, 0.6041], ["Ta", 0.9872, 0.4083, 0.6305], ["O", 0.5623, 0.2667, 0.7071], ["O", 0.5699, 0.6168, 0.6305], ["O", 0.8422, 0.8071, 0.8012], ["Al", 0.9586, 0.4564, 0.5028], ["O", 0.2675, 0.5975, 0.2974], ["O", 0.2871, 0.9934, 0.2672], ["O", 0.525, 0.3111, 0.2854], ["O", 0.0093, 0.3932, 0.3197], ["Al", 0.5459, 0.3078, 0.8423], ["O", 0.0359, 0.1573, 0.5075], ["Ta", 0.8791, 0.1017, 0.7069], ["Al", 0.5262, 0.604, 0.6949], ["O", 0.0566, 0.5818, 0.6729], ["O", 0.1262, 0.5061, 0.4788], ["O", 0.2716, 0.3453, 0.2984], ["Ta", 0.9504, 0.6854, 0.3418], ["O", 0.3252, 0.936, 0.4061], ["Al", 0.6335, 0.8721, 0.4383], ["O", 0.2128, 0.1508, 0.6506], ["O", 0.5192, 0.3117, 0.6089], ["O", 0.8912, 0.1057, 0.7812], ["O", 0.4781, 0.9617, 0.7529], ["O", 0.331, 0.8237, 0.6657], ["O", 0.6558, 0.8726, 0.5042], ["O", 0.5282, 0.5858, 0.3071], ["Al", 0.6749, 0.7683, 0.3356], ["Ta", 0.1048, 0.3049, 0.7835], ["Al", 0.6293, 0.2725, 0.643], ["O", 0.6093, 0.0989, 0.6368], ["O", 0.6098, 0.7533, 0.394], ["Ta", 0.8672, 0.9855, 0.513], ["O", 0.1608, 0.8802, 0.486], ["Al", 0.1528, 0.6673, 0.2789], ["Al", 0.0459, 0.569, 0.7403], ["O", 0.603, 0.0187, 0.4337], ["Al", 0.2366, 0.3277, 0.6602], ["O", 0.4663, 0.7024, 0.7213], ["O", 0.1956, 0.0211, 0.354], ["O", 0.6345, 0.2205, 0.8178], ["O", 0.8498, 0.2419, 0.3993], ["Al", 0.2621, 0.1039, 0.8069], ["O", 0.8214, 0.7425, 0.3268], ["O", 0.3189, 0.3496, 0.5937], ["Al", 0.3042, 0.9458, 0.3384], ["O", 0.4012, 0.3142, 0.3736], ["Al", 0.2077, 0.1964, 0.4966], ["O", 0.9758, 0.9883, 0.7206], ["Al", 0.1729, 0.9439, 0.422], ["O", 0.1404, 0.8988, 0.819], ["Al", 0.8415, 0.3388, 0.3471], ["Al", 0.7226, 0.4697, 0.4908], ["O", 0.5827, 0.8347, 0.292], ["Al", 0.1363, 0.0168, 0.6939], ["O", 0.4309, 0.2764, 0.7885], ["Al", 0.2207, 0.1793, 0.3778], ["Al", 0.1509, 0.7564, 0.6453], ["O", 0.1126, 0.2587, 0.7165], ["O", 0.0217, 0.4184, 0.7691], ["O", 0.5118, 0.1833, 0.455], ["Al", 0.4403, 0.9949, 0.4565], ["O", 0.7334, 0.202, 0.3003], ["O", 0.4218, 0.6131, 0.5389], ["O", 0.5286, 0.8711, 0.5922], ["O", 0.6385, 0.5598, 0.7334], ["O", 0.9161, 0.2118, 0.6487], ["O", 0.7628, 0.1844, 0.7275], ["O", 0.1501, 0.7766, 0.5819], ["O", 0.9752, 0.6228, 0.2784], ["O", 0.243, 0.7662, 0.227], ["O", 0.2746, 0.4233, 0.8032], ["O", 0.2742, 0.5008, 0.3969], ["O", 0.0826, 0.2182, 0.3713], ["O", 0.3185, 0.3795, 0.4849], ["Al", 0.6923, 0.2081, 0.4337], ["O", 0.8065, 0.3849, 0.6456], ["Al", 0.4523, 0.4011, 0.3119], ["Al", 0.3786, 0.7913, 0.7256], ["O", 0.9095, 0.588, 0.4967], ["O", 0.3955, 0.4158, 0.6961], ["Al", 0.5764, 0.2058, 0.3128], ["Ta", 0.1816, 0.4182, 0.3369], ["O", 0.9035, 0.8394, 0.5125], ["O", 0.2606, 0.1126, 0.5398], ["O", 0.6408, 0.2725, 0.3748], ["Al", 0.2506, 0.9321, 0.5456], ["Al", 0.7859, 0.6407, 0.7771], ["H", 0.3079, 0.7431, 0.2105], ["H", 0.2132, 0.0143, 0.2606], ["H", 0.278, 0.9178, 0.2434], ["H", 0.4911, 0.6755, 0.1889], ["H", 0.0876, 0.8455, 0.8473], ["H", 0.5027, 0.3396, 0.9248], ["H", 0.3574, 0.0736, 0.8875], ["H", 0.7152, 0.5364, 0.856]]}, "definitions": "The barrier for holes is the channel's valence edge less the insulator's, and that for electrons is the insulator's conduction edge less the channel's. By our own rule, the glass's valence edge passes over one filled level for every 20 anions, which in oxides usually puts it 0.2 to 0.7 eV under the highest, and with nitrogen can put it further. Its conduction edge passes over up to as many empty levels that are spread over fewer than ten atoms.", "run_times": ["r²SCAN and HSE06 on the channel in our DFT code, 2 runs (3 to 12 atoms): 22 to 28 s each on 16 vCPUs (AMD EPYC, Intel Xeon).", "melt, quench and vibrations of the glass with PET-MAD, 6 runs (119 atoms): 1,177 to 2,408 s each on 4 vCPUs (AMD EPYC, Intel Xeon).", "r²SCAN relaxation of the glass in our DFT code, 6 runs (119 atoms): 113 to 443 s each on 16 vCPUs (AMD EPYC, Intel Xeon).", "levels of the glass in our DFT code, once with HSE06 and twice with dielectric-dependent PBE0, 6 runs (119 atoms): 193 to 352 s each on 16 vCPUs (AMD EPYC, Intel Xeon).", "melt and quench of the film with PET-MAD, 16 runs (136 atoms): 1,854 to 2,427 s each on 4 vCPUs (AMD EPYC).", "relaxation of the sheet on the film with PET-MAD and D3, 16 runs (172 atoms): 475 to 859 s each on 4 vCPUs (AMD EPYC).", "r²SCAN+rVV10 relaxation of the stack in our DFT code, 16 runs (172 atoms): 51 to 138 s each on 16 vCPUs (AMD EPYC, Intel Xeon)."]}